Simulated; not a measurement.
{"formula": "Y3Pd2", "space_group": "R-3", "property": "optical response and colour of a metal", "method": {"name": "r²SCAN", "program": "dft", "known_error": "In our tests on 21 metals, its reflectance near 633 nm missed the measured one by 4 percentage points in the median, but by 19 to 28 in copper, TiN and AuAl₂, and in an earlier test by 38 in VN."}, "notes": ["The spectrum is that of independent particles, without local fields or spin–orbit coupling. The free electrons' damping isn't calculated, but taken as 0.1 eV. The transitions between bands are smeared by 0.1 eV, and their lifetimes, which would smooth peaks and dips, are left out.", "A reflectance is a flat surface's at normal incidence, and the colour is that of its mirror reflection in daylight. They and ε are means over polarisations. The film is free-standing and has that mean ε, and the sunlight is AM1.5G. The sphere is far smaller than the wavelength, and a value for a range is a mean over photon energy. The dip is the lowest clear local minimum from 390 to 750 nm, and its place is only rough.", "The lowest plasmon is taken as the first energy at which ε₁ rises through zero with an ε₂ under 2, or under 5 if that zero is sharp. The strongest peak of energy loss can lie far higher. Over 8 eV ε₁ often grazes zero, so the plasmon can be many eV wide, and another zero could have counted. Its energy hasn't been tested against measurement."], "caution": "The crystal's structure or ground state is in some doubt; see the notes after the results.", "values": {"unscreened_plasma_energy_of_free_electrons_eV": 1.9, "least_unscreened_plasma_energy_over_polarisations_eV": 1.81, "polarisation_of_plasmon_and_onset": "along c", "lowest_plasmon_eV": 10.99, "interband_onset_eV": null, "reflectance_percent": {"450 nm": 45, "550 nm": 54, "633 nm": 57, "650 nm": 57}, "permittivity_at_633_nm": {"ε1": -5.0, "ε2": 15}, "dip_in_reflectance": {"wavelength_nm": 410, "reflectance_percent": 34}, "interband_ε2": {"0.5 eV": 80, "0.75 eV": 51, "1 eV": 38, "1.25 eV": 32, "1.5 eV": 23, "2 eV": 15, "3 eV": 6.9, "5 eV": 6.2}, "plasmonic_quality_−ε1/ε2_at_633_nm": 0.33, "colour_CIELAB": {"L*": 79, "a*": -2, "b*": 9, "C*": 10}, "sunlight_absorbed_by_an_opaque_piece_percent": 41, "daylight_through_a_10_nm_film_percent": 33, "width_of_hyperbolic_range_eV": 0.0, "absorption_of_a_small_sphere_in_water_um2_per_um3": {"400 to 700 nm": 25, "700 to 1350 nm": 5.6}, "mean_interband_ε2_from_800_to_2500_nm": 41}, "structure": {"cell": {"a": 8.775, "c": 16.549}, "sites": [["Y", "3a", 0, 0, 0], ["Y", "6c", 0, 0, 0.205], ["Y", "18f", 0.0146, 0.2512, 0.5925], ["Pd", "18f", 0.0211, 0.6104, 0.5684]], "relaxed_in": "r²SCAN", "starting_structure": "a calculated one from the Materials Project"}, "ground_state": {"method": "r²SCAN", "program": "dft", "energy_above_hull_meV_per_atom": 13, "magnetic_order": "none"}, "notes_on_the_results": {"notes": ["The DFT code found the electrons' ground state again for the spectrum, with its own PAW datasets, at the structure that an earlier build had relaxed. The spectrum's ε₁ includes, at each photon energy, the part from the empty bands above those that are summed, and from the atoms' cores where their datasets allow that.", "The free electrons' plasma energy is 1.90 eV (1.8 across c and 2.1 along c). The plasmon is given for light polarised along c, where the crystal conducts best. That polarisation's ε₁ first rises through zero at 0.84 eV, but with an ε₂ of 41 that is too damped to count as a plasmon. The lowest zero that is sharp, or has little loss, is the plasmon at 10.99 eV.", "Up to 8 eV, the mean ε₂ of the transitions between bands has a local peak of 9.2 at 3.4 eV. For light polarised along c, the ε₂ of the transitions between bands is already over 1 at 0.3 eV, the lowest energy that is looked at, so no onset is given. A clear window, in which it stays under 1 just above the plasmon, is looked for only where the plasmon lies under 5 eV.", "Between 0.5 and 5 eV, a small sphere of it in water absorbs with its most prominent peak at 2.84 eV, where its cross-section for each volume is 40 μm² per μm³ and ε is −2.3 + 7.2i for the polarisation that absorbs most. By 5 eV that cross-section has risen further, to 84. The sphere's plasmon needs ε₁ near −3.5 and a small ε₂.", "From 3.20 eV to 3.89 eV, ε₁ is negative for one polarisation and positive for another, and that is the widest of several such stretches. But to count as hyperbolic it has to be larger in size than ε₂ in both, and no such range is 0.05 eV wide. Within that stretch it comes nearest at 3.39 eV, where ε is 2.1 + 9.3i across c and −2.1 + 9.1i along c.", "The remaining notes are on the crystal's structure and ground state.", "Learned potentials relaxed some other structures of this formula and put them higher, and DFT didn't calculate them, so one may still be lower."]}, "run_times": {"this_property": ["r²SCAN single point with independent-particle optics (15 atoms, 162 k-points, 178 empty bands, k·p interpolation between the k-points): 2.9 min on 16 vCPUs (Intel Xeon)."]}}